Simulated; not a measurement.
{"formula": "LiCrSnS4", "space_group": "Imma", "property": "Bader charges", "method": {"name": "r²SCAN, with Bader's analysis of the density", "program": "our DFT code", "known_error": "In our tests on over 100 crystals, our DFT code's and VASP's mean charges of an element differed by 0.01 e in the median, and by about 0.3 e at most, in perchlorates, where our DFT code's match a calculation with all the electrons."}, "notes": ["A Bader charge is not an oxidation state: in a salt it's usually smaller, and in an alloy it also counts how the atoms share the space.", "Our own script averages the atoms' charges, and gives any maximum of the density on a bond between two like atoms of a non-metal or metalloid to those atoms.", "The values leave out spin–orbit coupling.", "The remaining notes are on the crystal's structure and ground state.", "r²SCAN can choose the wrong magnetic order, or give one to a crystal that really has none."], "caution": "The crystal's structure or ground state is in some doubt; see the notes after the results.", "structure": {"cell": {"a": 7.212, "b": 7.449, "c": 10.303}, "sites": [["Li", "4e", 0, 0.25, 0.6358], ["Cr", "4c", 0.25, 0.25, 0.25], ["Sn", "4a", 0, 0, 0], ["S", "8h", 0, 0.0297, 0.2458], ["S", "8i", 0.2453, 0.25, 0.0141]], "relaxed_in": "r²SCAN", "starting_structure": "a calculated one, made by putting other elements into a structure from the Materials Project or the Crystallography Open Database and relaxing it with the learned potential PET-OMat"}, "values": {"mean_charges_e": {"Li": 0.88, "Cr": 1.44, "Sn": 1.71, "S": -1.01}, "mean_basin_volumes_Å3": {"Li": 3.6, "Cr": 9.8, "Sn": 14.6, "S": 27.6}}, "ground_state": {"method": "r²SCAN", "program": "our DFT code", "energy_above_hull_meV_per_atom": 0, "magnetic_order": "antiferromagnetic"}, "notes_on_the_results": {"notes": ["The remaining notes are on the crystal's structure and ground state.", "Without a U, the gap in r²SCAN of a compound with moments on an open d shell can be several times too narrow."]}, "run_times": {"this_property": ["Our DFT code, r²SCAN single point with Bader charges (28 atoms, 72 k-points, spin-polarised): 97 s on 16 vCPUs (Intel Xeon)."]}}